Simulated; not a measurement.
{"formula": "Ca3Ga2N4", "space_group": "C2/c", "property": "pair of antisites", "of": {"defect": "Ca and Ga on each other's sites", "charge": 0}, "method": {"name": "r²SCAN supercell, relaxed in a fixed cell", "program": "dft", "known_error": "It wasn't checked against measurement; in our tests larger cells changed it by up to 0.52 eV, and may change it by more where the two atoms aren't neighbours or leave their sites."}, "notes": ["Two nearby atoms of unlike elements, from among Ca and Ga, were exchanged in a supercell of 72 atoms that repeats every 10.0 Å, and all atoms were relaxed in the fixed cell.", "Only the neutral defect was calculated, though in a crystal with a gap a charged one may cost less.", "An element's sites are numbered in the order in which the structure lists them.", "The remaining notes are on the crystal's structure and ground state.", "The gap in r²SCAN is typically 20 to 30% too narrow, by our tests."], "structure": {"cell": {"a": 10.628, "b": 8.321, "c": 5.553, "beta": 91.19}, "sites": [["Ca", "4e", 0, 0.1016, 0.25], ["Ca", "8f", 0.1163, 0.3647, 0.5449], ["Ga", "8f", 0.203, 0.1192, 0.9054], ["N", "8f", 0.1178, 0.325, 0.0185], ["N", "8f", 0.158, 0.0812, 0.568]], "relaxed_in": "r²SCAN", "starting_structure": "a measured one from the Crystallography Open Database"}, "values": {"energy_to_exchange_two_nearby_atoms_eV": 3.34}, "ground_state": {"method": "r²SCAN", "program": "dft", "energy_above_hull_meV_per_atom": 0, "magnetic_order": "none"}, "notes_on_the_results": {"notes": ["The cheapest pair is Ca1–Ga (2.92 Å), whose exchange takes 3.34 eV.", "The mean distance to the atoms that were nearest to each site goes from 2.50 to 2.47 Å with Ga on Ca1's site (6 N, which end at 1.95 to 3.24 Å) and from 1.99 to 2.25 Å with Ca on Ga's site (4 N). Those atoms are each site's nearest before the swap, and needn't be so afterwards. The distances that shorten by 0.4 Å or more, to under 3.6 Å, are 1 Ca–N from 2.94 to 2.43 Å, 1 Ca–Ca from 4.06 to 3.47 Å, 2 Ga–N from 2.49 to 1.96 Å and 1 N–N from 3.95 to 3.38 Å. One Ga atom moves by 0.6 Å.", "The crystal's gap in r²SCAN is 2.56 eV, and the swap leaves 2.0 empty states in it, about 2.2 eV above the valence band.", "A learned potential (PET-OMat) gave DFT its first guesses, and found no other low minimum by pushing the atoms around this pair, leaving aside any in which it goes back. Also relaxed: Ca1–Ga (2.95 Å), 0.27 eV higher; Ca2–Ga (3.19 Å), 0.72 eV higher; Ca2–Ga (2.99 Å), 0.73 eV higher; Ca2–Ga (2.87 Å), 0.82 eV higher."]}, "run_times": {"this_property": ["The learned potential PET-OMat, relaxations of a supercell with an antisite pair (72 atoms, 5 defect positions): 60 s on 16 vCPUs (AMD EPYC).", "r²SCAN relaxation in a fixed cell, 6 runs (72 atoms, 8 k-points, 5 steps): 26 to 33 s each on 16 vCPUs (AMD EPYC), summing to 2.8 min.", "r²SCAN single point, 11 runs (72 atoms): from 32 s to 43 s (both of those: 8 k-points, spin-polarised) on 16 vCPUs (AMD EPYC), summing to 6.9 min.", "r²SCAN single point, 2 runs (18 atoms): 4 s (32 k-points) and 9 s (64 k-points) on 4 vCPUs (AMD EPYC).", "Together these used 2.9 vCPU-hours.", "Its runs, timed or not, include those on the perfect crystal."]}}